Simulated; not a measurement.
{"formula": "NaIn2UBr6", "space_group": "R3", "property": "effective masses", "method": {"name": "r²SCAN+U without spin–orbit coupling or phonons, as the bare bands' conductivity masses, averaged over each edge's carriers at 300 K", "program": "The DFT code and BoltzTraP2 26.3.1"}, "notes": ["A carrier's mass is the harmonic mean over directions.", "The distance to the next band is the least at one k-point, among the states within 0.1 eV of the edge.", "A density-of-states mass is that of one band with both spins which would hold as many carriers.", "The moments are held in their order, which a real crystal may have lost at 300 K. Another order, even of nearly the same energy, can halve or double a heavy mass.", "Values are capped at 50 mₑ. A heavier mass is only rough, and the interpolation's noise can make it far too light.", "These masses can depend strongly on the U, and with the same U two codes differed by a quarter in one of our tests. Real carriers in such a crystal may hop as small polarons, which are left out.", "In reality an actinide's 5f bands are much changed by spin–orbit coupling and by correlation, which are left out, so the figures for any edge that is made of them are only a rough guide.", "Coordinates of k are in the reciprocal axes of the conventional cell.", "The remaining notes are on the crystal's structure and ground state.", "The ground state's moments on uranium are the spins alone, without the orbital moments that spin–orbit coupling brings. The real moments on uranium, and their order, may be quite different, or they may vanish.", "In our tests on UO₂, CeO₂ and CeF₃, the gap in r²SCAN+U was about 1 to 3 eV too narrow (against the measured gaps in Chen and Kaltsoyannis, J. Phys. Chem. C 126, 11426, 2022; Lukens et al., Chemical Science, 2023; and Itoh et al., Journal of Luminescence, 2009).", "With spin–orbit coupling a gap in r²SCAN+U is usually too narrow, so it needn't be nearer the real one than the gap without.", "r²SCAN+U can choose the wrong magnetic order, or give one to a crystal that really has none."], "caution": "Some of these results are doubtful; see the notes after them.", "values": {"electron_mass_mₑ": 1.7, "electron_masses_by_direction_mₑ": {"in the ab plane": 2.4, "along c": 1.1}, "electron_density_of_states_mass_mₑ": 2.1, "effective_density_of_conduction_states_at_300_K_per_cm3": 7.7e+19, "conduction_bottom_at": "zone-boundary point k = (0, 0, 1.5)", "distance_to_the_next_conduction_band_of_its_spin_eV": 0.13, "distance_to_the_conduction_bottom_of_the_other_spin_eV": 0.11, "hole_mass_mₑ": "over 50", "hole_masses_by_direction_mₑ": {"in the ab plane": "over 50", "along c": "over 50"}, "hole_density_of_states_mass_mₑ": 17, "effective_density_of_valence_states_at_300_K_per_cm3": 1.7e+21, "valence_top_at": "Γ", "distance_to_the_next_valence_band_of_its_spin_eV": 0.01, "distance_to_the_valence_top_of_the_other_spin_eV": 1.47}, "structure": {"cell": {"a": 8.011, "c": 19.701}, "sites": [["Na", "3a", 0, 0, 0], ["In", "3a", 0, 0, 0.2135], ["In", "3a", 0, 0, 0.7185], ["U", "3a", 0, 0, 0.5045], ["Br", "9b", 0.0123, 0.595, 0.7624], ["Br", "9b", 0.024, 0.415, 0.2646]], "relaxed_in": "r²SCAN+U (U = 1 eV on uranium)", "starting_structure": "a calculated one from the Alexandria database"}, "ground_state": {"method": "r²SCAN+U", "program": "dft", "energy_above_hull_meV_per_atom": 28, "magnetic_order": "ferromagnetic", "kind_of_order_is_decided_in_this_method": false}, "notes_on_the_results": {"notes": ["The valence band comes within 0.02 eV of its top at the zone-boundary point k = (0, 0, 1.5) too.", "Holes, whose edge lies at Γ: 70 mₑ in the ab plane and 240 along c, with a harmonic mean of 92. Their band comes within 0.02 eV of that edge at the zone-boundary point k = (0, 0, 1.5), where the gap counts as direct. Their density-of-states mass, that of one band with both spins which would hold as many carriers as all their valleys do, is 16.6 mₑ. At the edge's own wavevector, the next band of its spin lies 0.04 eV lower. Among the states within 0.1 eV of the edge, that vertical distance falls to about 0.01 eV. The other spin's edge lies about 1.47 eV lower.", "The remaining notes are on the crystal's structure and ground state.", "The magnetic order is undecided, since the lowest states are too close to rank with confidence. The spins lie 8.0 Å or more apart and hardly couple, so they would be paramagnetic at all but the lowest temperatures.", "The gap depends on the order: in r²SCAN+U and on the same k-points, another state, with opposed spins and no net moment, has a gap that is 0.06 eV wider."], "on_the_method": {"known_error": "We have no test on magnets or on bands as narrow as its holes', whose masses depend strongly on the functional and the U, and whose real carriers often hop as small polarons."}}, "run_times": {"this_property": ["r²SCAN+U single point with band energies, 5 runs (10 atoms, 128 k-points, spin-polarised): from 67 s (bands at 23 k-points) to 4.6 min (bands at 320 k-points) on 16 vCPUs, summing to 11 min.", "BoltzTraP2, band interpolation and Boltzmann transport (10 atoms, 11 bands, 436 irreducible k-points): 5 s on 4 vCPUs (AMD EPYC).", "Together these used 3.0 vCPU-hours."]}}